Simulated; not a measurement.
{"formula": "Ba4Sn2O", "space_group": "P2_1/m", "property": "Bader charges", "method": {"name": "r²SCAN, with Bader's analysis of the density", "program": "our DFT code", "known_error": "In our tests on over 100 crystals, our DFT code's and VASP's mean charges of an element differed by 0.01 e in the median, and by about 0.3 e at most, in perchlorates, where our DFT code's match a calculation with all the electrons."}, "notes": ["Sites are numbered by element in the order of the structure's list, and are given only where an element's atoms differ by 0.05 e or more.", "A Bader charge is not an oxidation state: in a salt it's usually smaller, and in an alloy it also counts how the atoms share the space.", "Our own script averages the atoms' charges, and gives any maximum of the density on a bond between two like atoms of a non-metal or metalloid to those atoms.", "Electrons between the atoms, as in an electride, count as an atom's unless the density has a maximum there.", "The values leave out spin–orbit coupling."], "caution": "The crystal's structure or ground state is in some doubt; see the notes after the results.", "structure": {"cell": {"a": 8.376, "b": 7.612, "c": 8.923, "beta": 104.19}, "sites": [["Ba", "2e", 0.076, 0.25, 0.377], ["Ba", "2e", 0.5858, 0.25, 0.4387], ["Ba", "4f", 0.2723, 0.0026, 0.0656], ["Sn", "2e", 0.3591, 0.25, 0.7425], ["Sn", "2e", 0.9981, 0.25, 0.7585], ["O", "2e", 0.3152, 0.25, 0.2511]], "relaxed_in": "r²SCAN", "starting_structure": "a calculated one from the Alexandria database"}, "values": {"mean_charges_e": {"Ba": 1.22, "Sn": -1.71, "O": -1.45}, "charges_of_unlike_sites_e": {"Ba1": 1.24, "Ba2": 1.25, "Ba3": 1.19}, "mean_basin_volumes_Å3": {"Ba": 34.4, "Sn": 59.9, "O": 18.4}}, "ground_state": {"method": "r²SCAN", "program": "our DFT code", "energy_above_hull_meV_per_atom": 90, "magnetic_order": "none"}, "notes_on_the_results": {"notes": ["The remaining notes are on the crystal's structure and ground state.", "The ground state's bands, in r²SCAN, touch or overlap only slightly, and that functional can close a real gap."]}, "run_times": {"this_property": ["Our DFT code, r²SCAN single point with Bader charges (14 atoms, 168 k-points): 20 s on 16 vCPUs (AMD EPYC)."]}}